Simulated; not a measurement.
{"formula": "YAg2Zn3", "space_group": "P6/mmm", "property": "surface energy and work function", "of": {"face": "(1 0 -1 1)", "terminations": ["YZn2, with Ag at 1.06 Å beneath it as cut", "Ag, with Zn at 0.53 Å beneath it as cut"]}, "method": {"name": "r²SCAN on a slab", "program": "dft", "known_error": "In our r²SCAN tests, work functions were 0.2 eV too low on average and up to 0.7 (37 faces of 16 crystals), and five elements' mean surface energies within 21% of measurement; compounds' are untested."}, "notes": ["The surface stress is rough: in our test on one face of a metal, it went from 0.8 to 1.9 N/m with the mesh and the thickness.", "The slab's two sides differ, so its energy and stress are their means, and any pair of numbers is in the order of the terminations.", "The slab is bare and stoichiometric. A learned potential (PET-OMat) chose its cut and starting positions, from which r²SCAN relaxed it, with its middle held. A reconstruction may have been missed, and no other thickness was tried."], "structure": {"cell": {"a": 5.294, "c": 4.429}, "sites": [["Y", "1a", 0, 0, 0], ["Ag", "2c", "1/3", "2/3", 0], ["Zn", "3g", 0.5, 0, 0.5]], "relaxed_in": "r²SCAN", "starting_structure": "a calculated one from the Alexandria database", "slab": {"atoms": 30, "thickness_A": 15.9, "surface_cell": {"a": 5.29, "b": 6.9, "gamma": 67.4}}}, "values": {"mean_surface_energy_J_per_m2": 1.26, "work_function_eV": [3.63, 4.1], "mean_tensile_surface_stress_averaged_over_directions_N_per_m": 0.7, "outer_atoms_move_out_from_slab_middle_A": [{"Y": -0.36, "Zn": -0.14}, {"Ag": -0.07}]}, "ground_state": {"method": "r²SCAN", "program": "dft", "energy_above_hull_meV_per_atom": 14, "magnetic_order": "none"}, "notes_on_the_results": {"notes": ["The cut breaks 17.8 Ag–Zn (2.69 Å), 17.8 Y–Zn (3.45 Å), 8.9 Y–Ag (3.06 Å), 5.9 Zn–Zn (2.65 Å) and 3.0 Ag–Ag (3.06 Å) bonds per nm², for the two new faces together.", "Another cut of this face gives 1.27 J/m², as the mean of its two sides.", "Another cut of this face gives 1.27 J/m²."]}, "run_times": {"this_property": ["The learned potential PET-OMat, first guess at the structure, which DFT may not use (6 atoms): 9 s on 4 vCPUs (Intel Xeon).", "The learned potential PET-OMat, screening and relaxations of candidate slabs, 4 runs (at most 112 atoms): from 42 s (1 face) to 3.9 min (12 faces) on 16 vCPUs (Intel Xeon), summing to 6.5 min.", "r²SCAN relaxation in a fixed cell, 7 runs (cell with vacuum): from 21 s (18 atoms, 63 k-points, 4 steps) to 4.5 min (60 atoms, 24 k-points, 9 steps) on 16 vCPUs, summing to 8.9 min.", "r²SCAN single point, 11 runs: from 16 s (12 atoms, 990 k-points) to 3.6 min (60 atoms, 48 k-points, cell with vacuum) on 16 vCPUs, summing to 13 min.", "r²SCAN single point, 3 runs (6 atoms): from 12 s (1,815 k-points) to 37 s (2,541 k-points) on 4 vCPUs, summing to 83 s.", "Together these used 7.6 vCPU-hours.", "These runs were for 7 cuts of its faces together."]}}